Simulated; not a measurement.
{"formula": "Hf2ON2", "space_group": "I4/mmm", "property": "point defect", "of": {"defect": "interstitial Hf"}, "method": {"name": "HSE06 supercell at one k-point, with the atoms held where r²SCAN left them after a search in PBEsol, and corrected for its size", "program": "VASP 6.6.1, with our DFT code for the band gap and the permittivities, and pydefect 0.10.1 for the correction", "known_error": "This sort of defect wasn't checked systematically, but donors' levels deeper than 0.1 eV were 0.3 eV from measured ones on average, and anion vacancies' 0.5 eV."}, "notes": ["Charges from +4 to +2 were calculated, in a supercell of 60 atoms whose images lie 10.9 Å apart. There, at one mean-value k-point, away from Γ, VASP relaxed six defect structures with PBEsol, and then, with r²SCAN, the best at each charge that the defect held. A relaxation stops, often at its first step in the second functional, once it is predicted to gain under 4 meV more in the first or 8 meV in the second, and that gain is counted. One that runs out of steps may have up to 50 meV left. The size correction (after Kumagai and Oba) uses a static permittivity of 6.4 to 15.0 by axis.", "VASP then ran HSE06 on three of the defect's structures and on the perfect cell, with the atoms held. Those are the states that were stable in r²SCAN or might become so, and the hybrid hasn't tested any other charge. The valence-band top is the perfect cell's highest level, moved by r²SCAN's step from its k-point to the true top, and the gap of 3.0 eV is HSE06's by our DFT code. These values leave out spin–orbit coupling, which hardly changes the ground state's gap.", "Each charge's spin was chosen in PBEsol, at a k-point that splits degenerate levels, so a higher one may be the true one. Only its likeliest places were calculated, so a lower one may have been missed. Only the nearest neighbours are listed, so longer bonds may be left out.", "The remaining notes are on the crystal's structure and ground state.", "The gap in r²SCAN is typically 20 to 30% too narrow, by our tests."], "caution": "Some of these results are doubtful; see the notes after them.", "structure": {"cell": {"a": 3.991, "c": 10.852}, "sites": [["Hf", "4e", 0, 0, 0.179], ["O", "2a", 0, 0, 0], ["N", "4d", 0, 0.5, 0.25]], "relaxed_in": "r²SCAN", "starting_structure": "a calculated one from the Open Quantum Materials Database"}, "values": {"host_band_gap_eV": 3.02, "stable_charges": [4, 3, 2, 1, 0], "further_charges_may_be_stable": true, "transition_levels": [{"charges": "+4/+3", "above_valence_band_eV": 0.43, "below_conduction_band_eV": 2.59}, {"charges": "+3/+2", "above_valence_band_eV": 1.49, "below_conduction_band_eV": 1.53}, {"charges": "+2/+1", "above_valence_band_eV": 2.87, "below_conduction_band_eV": 0.15, "kind": "shallow donor"}, {"charges": "+1/0", "above_valence_band_eV": 2.99, "below_conduction_band_eV": 0.04, "kind": "shallow donor"}]}, "ground_state": {"method": "r²SCAN", "program": "our DFT code", "energy_above_hull_meV_per_atom": 46, "magnetic_order": "none"}, "notes_on_the_results": {"notes": ["As the Fermi level rises through the gap, the defect's charge goes from +4 to +3, then +2, then +1, then 0. (+4/+3) lies 0.43 eV above the valence-band top and 2.59 eV below the conduction-band bottom. (+3/+2) lies 1.49 eV above the valence-band top and 1.53 eV below the conduction-band bottom. (+2/+1) is shallow: no supercell had that charge, and a hydrogen-like model with a calculated band mass of 0.36 free-electron masses binds it by roughly 0.15 eV. (+1/0) is shallow: no supercell had that charge, and a hydrogen-like model with a calculated band mass of 0.36 free-electron masses binds it by roughly 0.038 eV. No negative state was found to be stable in the gap.", "Counting from the valence-band top, the study from r²SCAN's energies, in the same gap, has (+4/+3) at 0.37 eV; (+3/+2) at 1.48 eV; (+2/+1) shallow, about 0.15 eV from the conduction-band bottom by a hydrogen-like model; (+1/0) shallow, about 0.038 eV from the conduction-band bottom by a hydrogen-like model.", "At a charge of +4, it has 4 O at 2.12 Å, and 4 O atoms have moved 0.7 to 0.8 Å towards it. At a charge of +3, with one unpaired electron and 70% of the atoms' spin on one Hf, it has 4 O at 2.13 Å. At a charge of +2, it has 4 O at 2.14 Å.", "Where Hf has a partly filled d or f shell, its levels are less sure, since its structures and spins are r²SCAN's, and a hybrid too can misplace such a shell. No run was made at a charge of +1 and 0, so a deeper state there isn't ruled out. No run was made at a negative charge, since the search stops where PBEsol shows no level of the defect's own for more electrons, so such a state isn't ruled out. No search was made for a distortion that traps its electron on the host's atoms, and one so light is taken to stay free.", "A shallow level's depth isn't the hybrid's own, since the model takes its mass and permittivity from the study in r²SCAN. HSE06 often makes so wide a gap too narrow, by a few tenths of an eV or, in the widest, by over 2 eV, so levels may lie further from one edge or both than is given, and one just inside the true gap may be missed.", "The remaining notes are on the crystal's structure and ground state.", "The crystal's relaxation began in space group C2/m with 5 atoms in the primitive cell, and ended within 0.03 Å of the higher symmetry of space group I4/mmm.", "The crystal lies 46 meV per atom above another structure of this formula, one from the Materials Project in space group P1."]}, "run_times": {"this_property": ["Our DFT code, r²SCAN single point, 2 runs (5 atoms): 4 s (128 k-points) and 6 s (512 k-points) on 4 vCPUs (AMD EPYC).", "Our DFT code, HSE06 single point with band energies (5 atoms, 128 k-points, bands at 5 k-points): 42 s on 16 vCPUs (AMD EPYC).", "Our DFT code, r²SCAN single point with band energies (5 atoms, 243 k-points, bands at 4 k-points): 5 s on 4 vCPUs (AMD EPYC).", "Our DFT code, r²SCAN DFPT Γ-point phonons, permittivity and Born charges with their ground state (5 atoms, 192 k-points, 768-point k-mesh for the field's response in a reduced basis, 2,160-point k-mesh for the sum of the electric susceptibility): 2.3 min on 16 vCPUs (AMD EPYC).", "pydefect, finite-size charge corrections, 12 runs: 2 to 3 s each on 4 vCPUs, summing to 27 s.", "Its runs, timed or not, include those on the perfect crystal, and the semilocal search for the defect's structures."]}}